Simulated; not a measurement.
{"formula": "Ho(CH3ON)2(HCO2)3", "space_group": "C2", "property": "effective masses", "method": {"name": "r²SCAN without spin–orbit coupling or phonons, as the bare bands' conductivity masses, averaged over each edge's carriers at 300 K", "program": "Our DFT code and BoltzTraP2 26.3.1"}, "notes": ["A carrier's mass is the harmonic mean over directions.", "The distance to the next band is the least at one k-point, among the states within 0.1 eV of the edge.", "Real 4f levels, which are left out, can lie within the gap, and then take the place of a band edge.", "Coordinates of k are in the reciprocal axes of the conventional cell.", "The remaining notes are on the crystal's structure and ground state.", "Another structure of this formula may hold other molecules, as an isomer does, and then isn't a form of the same compound.", "Ho is calculated as trivalent, with its 4f electrons held in the core, so their moment and levels are left out. Its PAW file is pslibrary's, regenerated with an added f projector that was set by agreement with VASP.", "The gap in r²SCAN is usually too narrow, but the 4f levels that are left out, above all Pr's and Tb's, can really lie inside a wide gap, and make the real one narrower still."], "caution": "Some of these results are doubtful; see the notes after them.", "values": {"electron_mass_mₑ": 8.1, "electron_masses_by_direction_mₑ": {"along b": 3.4, "at 9° from c": 20, "at 9° from the normal to the bc plane": 43}, "electron_density_of_states_mass_mₑ": 11, "effective_density_of_conduction_states_at_300_K_per_cm3": 9.5e+20, "conduction_bottom_at": "near k = (0.01, 0.54, 0.5)", "distance_to_the_next_conduction_band_eV": 0.08, "hole_mass_mₑ": 5.0, "hole_masses_by_direction_mₑ": {"at 13° from the normal to the ab plane": 2.5, "along b": 8.6, "at 13° from a": 12}, "hole_density_of_states_mass_mₑ": 5.2, "effective_density_of_valence_states_at_300_K_per_cm3": 2.9e+20, "valence_top_at": "zone-boundary point k = (1, 0, −0.5)", "distance_to_the_next_valence_band_eV": 0.06}, "structure": {"cell": {"a": 11.24, "b": 7.048, "c": 6.506, "beta": 108.93}, "sites": [["N", "4c", 0.151, 0, 0.9692], ["H", "2a", 0, 0.6039, 0], ["H", "4c", 0.0113, 0.978, 0.681], ["H", "4c", 0.1249, 0.1371, 0.9736], ["H", "4c", 0.1872, 0.148, 0.3881], ["H", "4c", 0.2197, 0.941, 0.0965], ["Ho", "2b", 0, 0.5179, 0.5], ["C", "2a", 0, 0.449, 0], ["C", "4c", 0.0884, 0.9002, 0.7979], ["C", "4c", 0.2386, 0.2195, 0.5421], ["O", "4c", 0.004, 0.3652, 0.831], ["O", "4c", 0.1116, 0.7322, 0.7652], ["O", "4c", 0.1473, 0.6857, 0.3713], ["O", "4c", 0.1755, 0.3309, 0.619]], "relaxed_in": "r²SCAN", "starting_structure": "a measured one from the Crystallography Open Database"}, "ground_state": {"method": "r²SCAN", "program": "our DFT code", "energy_above_hull_meV_per_atom": 121, "magnetic_order_without_4f_moments": "none"}, "notes_on_the_results": {"notes": ["The remaining notes are on the crystal's structure and ground state.", "Another structure of this formula, one from the Materials Project in space group C222_1, lies 7 meV per atom below the crystal."], "on_the_method": {"known_error": "We have no test on bands as narrow as its electrons' and holes', whose masses depend strongly on the functional, and whose real carriers often hop as small polarons."}}, "run_times": {"this_property": ["Our DFT code, r²SCAN single point with band energies, 4 runs (25 atoms, 48 k-points): from 15 s (bands at 76 k-points) to 25 s (bands at 320 k-points) on 16 vCPUs (AMD EPYC), summing to 85 s.", "Our DFT code, r²SCAN single point with band energies (25 atoms, 48 k-points, bands at 1 k-point): 16 s on 4 vCPUs (AMD EPYC).", "BoltzTraP2, band interpolation and Boltzmann transport (25 atoms, 8 bands, 345 irreducible k-points): 5 s on 4 vCPUs (Intel Xeon).", "Together these used 24 vCPU-minutes."]}}